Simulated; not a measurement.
{"material": "amorphous Al₃₉Sr₂₆Hf₂₃Sc₁₂ oxide", "family": "amorphous high-κ oxides", "design": {"base": "Al", "second": "Hf", "second_percent": 23, "third": "Sc", "third_percent": 12, "fourth": "Sr", "fourth_percent": 26, "nitrogen": 0}, "nominal_atomic_percent": {"Al": 15.69, "Hf": 9.26, "O": 59.76, "Sc": 4.83, "Sr": 10.46}, "method": "One cell of this glass, which learned potentials quenched from the melt and DFT then relaxed. One cell's values scatter about the glass's. Springs kept the hot anions from pairing. So fast a quench leaves more disorder than a real glass has, and the composition may really crystallise or unmix. VASP then calculated the cells in r²SCAN+rVV10 at one k-point, without spin. A cell counts as relaxed if no force is over 0.15 eV/Å. A learned potential proposes how the ions follow a strain or a field, and directions in which it slides are pinned. That can leave one cell's modulus a fifth too high. The moduli are Voigt's averages, an upper bound. Neighbours are counted within 1.32 times the cation's usual distance to its three nearest anions, and their means are over the cations. The mean bond length averages each kind of bond's median. The formation energy is from the elements' crystals and molecules, whose runs had their own cutoff and k-meshes, with no correction. The electrons' responses are plain r²SCAN's. The spectrum is of independent electrons on a finer mesh, with the empty bands raised by HSE06's shift. Tauc's line is fitted where α is 30,000 to 200,000 per cm, and no gap is given where it ends well below the cells' lowest transitions. The index is at 633 nm, from ε∞ in a finite field, with that spectrum's dispersion.", "check_against_measurements": {"summary": "Against measurements on dense films and bulk glasses of oxides and oxynitrides, this method's mean error, and its root-mean-square error in a change, were: density 1% low and 5% (45 cases); Young's modulus 18% low and 21% (29 cases); index 1% high and 3% (34 cases); dielectric constant κ 3% low and 37% (76 cases); Tauc gap 13% low and 23% (31 cases, and 1 with no value). Over amorphous materials of all sorts, they were 1% high and 2% for 50 bond lengths, and 1% high and 13% for 53 coordination numbers. No formation energy or thermal conductivity was compared.", "properties": {"density": {"bar": "met", "least_change_taken_as_resolved": "12%"}, "Young's modulus": {"bar": "missed, with an error in a change of 21% (23% among films), against a bar of 11% and 64% for predicting no change", "least_change_taken_as_resolved": "26%"}, "refractive index": {"bar": "missed, with an error in a change of 4.1% among films, against a bar of 3.5% and 19% for predicting no change", "least_change_taken_as_resolved": "7%"}, "dielectric constant κ": {"bar": "missed, with an error in a change of 37% (45% among films), against a bar of 15% and 90% for predicting no change", "least_change_taken_as_resolved": "57%"}, "Tauc gap": {"bar": "missed, with an error in a change of 23%, against a bar of 9% and 39% for predicting no change", "least_change_taken_as_resolved": "26%"}, "mean bond length": {"bar": "missed, with an error in a change of 2.7% among films, against a bar of 2% and 22% for predicting no change", "least_change_taken_as_resolved": "4%"}, "mean coordination number": {"bar": "missed, with an error in a change of 13% (15% among films), against a bar of 10% and 69% for predicting no change", "least_change_taken_as_resolved": "17%"}}}, "atoms_in_the_cell": {"Al": 15, "Hf": 9, "O": 58, "Sc": 5, "Sr": 10}, "density_g_per_cm3": 5.208, "youngs_modulus_gpa": 124.819, "mean_coordination": 5.641, "mean_bond_length_angstrom": 2.185, "formation_energy_ev_per_atom": -3.477, "static_dielectric_constant": 12.327, "refractive_index": 1.84, "tauc_gap_ev": 5.562, "bulk_modulus_gpa": 91.889, "shear_modulus_gpa": 49.002, "electronic_dielectric_constant": 3.308, "hse06_gap_between_levels_at_gamma_ev": 5.171, "failures": [], "structure_from_the_learned_potential": {"cubic_cell_side_angstrom": 10.896, "positions_angstrom": {"Al": [[7.258, 0.309, 4.351], [4.504, 0.379, 10.096], [9.858, 8.485, 8.015], [4.263, 4.053, 5.516], [1.294, 6.494, 8.597], [6.972, 3.426, 4.012], [7.115, 10.59, 0.963], [10.633, 1.722, 8.163], [8.518, 2.043, 6.206], [1.853, 4.101, 3.137], [5.299, 5.809, 7.82], [4.064, 7.904, 9.367], [10.083, 10.347, 5.576], [2.552, 6.935, 3.068], [0.171, 7.245, 4.536]], "Hf": [[9.944, 4.356, 9.972], [5.492, 7.668, 1.496], [5.01, 1.379, 6.593], [1.561, 1.88, 0.439], [7.368, 4.901, 1.349], [10.246, 10.276, 10.727], [2.606, 3.838, 8.345], [8.418, 5.564, 6.805], [0.605, 10.15, 2.875]], "O": [[1.72, 5.358, 7.282], [0.452, 3.906, 4.245], [8.346, 10.149, 5.228], [4.07, 9.632, 9.7], [0.109, 0.749, 1.443], [5.55, 2.942, 5.07], [8.55, 0.585, 0.332], [4.112, 5.055, 8.866], [3.726, 3.027, 6.86], [9.424, 2.705, 8.897], [3.854, 7.466, 0.207], [10.804, 9.444, 6.927], [3.065, 3.905, 4.339], [10.173, 6.136, 5.623], [2.615, 7.637, 8.487], [6.987, 6.612, 2.588], [4.626, 9.411, 2.038], [0.998, 2.746, 7.412], [4.92, 1.154, 8.606], [6.978, 8.835, 0.708], [4.322, 6.858, 3.076], [9.89, 5.153, 8.085], [4.882, 5.589, 6.084], [6.06, 3.768, 2.483], [10.2, 6.539, 3.103], [1.192, 9.425, 10.721], [2.34, 2.819, 2.005], [10.032, 9.219, 1.543], [9.068, 9.474, 9.275], [3.162, 0.568, 0.382], [7.216, 10.87, 2.669], [1.978, 5.556, 2.161], [5.474, 7.494, 8.401], [7.901, 1.945, 4.516], [5.656, 0.131, 5.045], [8.469, 7.563, 7.347], [7.498, 5.053, 4.834], [6.927, 5.167, 8.025], [6.01, 5.912, 0.293], [8.607, 3.708, 2.72], [0.455, 0.817, 9.504], [2.428, 0.0, 3.25], [6.187, 8.111, 4.968], [1.125, 5.18, 9.838], [1.893, 7.099, 4.653], [1.871, 8.394, 2.293], [2.7, 2.9, 10.051], [7.077, 1.477, 7.058], [3.372, 0.18, 6.369], [5.851, 0.688, 0.263], [8.148, 3.413, 0.181], [10.599, 8.922, 4.354], [10.805, 0.476, 4.3], [10.818, 3.187, 0.51], [9.027, 5.802, 0.198], [10.853, 7.503, 9.01], [9.212, 3.674, 6.086], [9.869, 0.998, 6.732]], "Sc": [[0.239, 4.416, 6.386], [2.964, 9.388, 0.818], [5.883, 6.378, 4.377], [9.295, 2.209, 1.401], [9.587, 4.88, 3.959]], "Sr": [[8.401, 8.494, 3.211], [6.788, 9.285, 6.907], [4.527, 1.23, 2.446], [3.662, 4.885, 0.431], [0.272, 7.06, 0.813], [7.169, 2.022, 9.412], [1.802, 1.649, 5.109], [3.904, 9.315, 4.546], [1.948, 9.969, 8.243], [7.657, 7.308, 9.761]]}}, "structure_relaxed_by_dft": {"cubic_cell_side_angstrom": 10.881, "positions_angstrom": {"Al": [[7.258, 0.316, 4.344], [4.503, 0.352, 10.084], [9.823, 8.5, 7.989], [4.257, 4.053, 5.533], [1.212, 6.483, 8.604], [6.958, 3.422, 3.986], [7.112, 10.562, 0.964], [10.642, 1.716, 8.14], [8.527, 2.045, 6.182], [1.859, 4.096, 3.137], [5.301, 5.8, 7.837], [4.034, 7.856, 9.389], [10.08, 10.329, 5.557], [2.551, 6.926, 3.085], [0.169, 7.238, 4.534]], "Hf": [[9.91, 4.333, 9.953], [5.491, 7.651, 1.497], [5.009, 1.392, 6.573], [1.556, 1.872, 0.438], [7.366, 4.899, 1.327], [10.23, 10.26, 10.692], [2.587, 3.868, 8.358], [8.407, 5.56, 6.79], [0.589, 10.129, 2.843]], "O": [[1.694, 5.379, 7.284], [0.448, 3.892, 4.221], [8.338, 10.142, 5.228], [4.058, 9.589, 9.718], [0.088, 0.745, 1.425], [5.539, 2.949, 5.054], [8.538, 0.576, 0.318], [4.104, 5.068, 8.887], [3.741, 3.042, 6.888], [9.423, 2.688, 8.865], [3.838, 7.441, 0.247], [10.812, 9.424, 6.909], [3.054, 3.905, 4.359], [10.15, 6.131, 5.609], [2.544, 7.613, 8.574], [6.977, 6.588, 2.584], [4.649, 9.409, 2.034], [1.018, 2.752, 7.4], [4.927, 1.092, 8.579], [6.989, 8.811, 0.704], [4.318, 6.861, 3.082], [9.882, 5.153, 8.067], [4.894, 5.583, 6.099], [6.025, 3.752, 2.458], [10.192, 6.53, 3.099], [1.195, 9.421, 10.734], [2.349, 2.82, 2.004], [10.002, 9.198, 1.523], [9.023, 9.518, 9.218], [3.163, 0.574, 0.371], [7.238, 10.855, 2.663], [1.987, 5.55, 2.166], [5.448, 7.488, 8.404], [7.898, 1.953, 4.497], [5.647, 0.152, 5.013], [8.448, 7.565, 7.312], [7.488, 5.042, 4.828], [6.934, 5.171, 8.04], [6.01, 5.92, 0.28], [8.568, 3.706, 2.707], [0.475, 0.817, 9.494], [2.416, 0.014, 3.182], [6.194, 8.103, 4.951], [1.077, 5.143, 9.817], [1.888, 7.081, 4.669], [1.871, 8.385, 2.32], [2.698, 2.914, 10.057], [7.079, 1.479, 7.023], [3.363, 0.194, 6.335], [5.849, 0.676, 0.264], [8.13, 3.392, 0.162], [10.583, 8.911, 4.343], [10.789, 0.473, 4.273], [10.791, 3.167, 0.505], [9.01, 5.782, 0.22], [10.754, 7.499, 9.037], [9.213, 3.676, 6.066], [9.884, 0.999, 6.7]], "Sc": [[0.249, 4.416, 6.366], [2.967, 9.38, 0.833], [5.871, 6.366, 4.376], [9.266, 2.193, 1.404], [9.571, 4.866, 3.949]], "Sr": [[8.388, 8.469, 3.211], [6.758, 9.29, 6.902], [4.532, 1.281, 2.431], [3.706, 4.834, 0.491], [0.279, 7.045, 0.819], [7.195, 1.94, 9.393], [1.791, 1.647, 5.069], [3.912, 9.333, 4.483], [1.981, 9.958, 8.22], [7.671, 7.297, 9.743]]}}, "run_times": ["melt and quench on the learned potential PET-MAD-S 1.6 (with VASP's single points, to correct its pressure), 6 runs (97 to 99 atoms): 5,646 to 6,748 s each on 4 vCPUs (AMD EPYC).", "r²SCAN+rVV10 relaxation in VASP, 6 runs (97 to 99 atoms): 391 to 1,497 s each on 16 vCPUs (AMD EPYC, Intel Xeon).", "r²SCAN response to a field in VASP, 4 runs (97 to 99 atoms): 1,035 to 1,874 s each on 16 vCPUs (AMD EPYC, Intel Xeon).", "r²SCAN+rVV10 force constants in VASP, 4 runs (97 to 99 atoms): 534 to 1,041 s each on 16 vCPUs (AMD EPYC, Intel Xeon).", "r²SCAN+rVV10 elastic constants in VASP, 5 runs (97 to 99 atoms): 1,187 to 2,754 s each on 16 vCPUs (AMD EPYC, Intel Xeon).", "HSE06 levels in VASP, 4 runs (97 to 99 atoms): 133 to 271 s each on 16 vCPUs (AMD EPYC, Intel Xeon).", "r²SCAN optical spectrum in VASP, 4 runs (97 to 99 atoms): 761 to 1,243 s each on 16 vCPUs (AMD EPYC).", "r²SCAN+rVV10 elastic constants in VASP, with no result: 1,910 s on 16 vCPUs (Intel Xeon)."]}